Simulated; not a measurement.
{"formula": "K3Ce3PuO8", "space_group": "R-3m", "property": "band gap", "method": {"name": "HSE06, without phonons or spin–orbit coupling", "program": "dft", "known_error": "We have no test on such magnets, and in our tests on four magnetic dioxides of actinides HSE06 missed the measured gap by 0.3 eV on average."}, "notes": ["Whether the gap is direct is judged in the zone of the magnetic cell, which is twice as large as the crystal's primitive cell and folds its bands.", "Spin–orbit coupling, which is left out, splits a partly filled f shell, and may change this gap markedly.", "The remaining notes are on the crystal's structure and ground state.", "A partly filled 5f shell has several states in r²SCAN, and a calculation can end in one that is up to 0.1 eV per atom above the lowest, with another gap and another ranking of the magnetic orders.", "r²SCAN puts the filled 5f levels of plutonium too high and the empty ones too low, so the real gap may be much wider than r²SCAN's, as it was by 1.5 to 2 eV in our tests of three dioxides.", "r²SCAN+U can choose the wrong magnetic order, or give one to a crystal that really has none."], "caution": "The crystal's structure or ground state is in some doubt; see the notes after the results.", "structure": {"cell": {"a": 7.251, "c": 18.755}, "sites": [["K", "9d", 0.5, 0, 0.5], ["Ce", "9e", 0.5, 0, 0], ["Pu", "3a", 0, 0, 0], ["O", "6c", 0, 0, 0.2704], ["O", "18h", 0.1563, 0.8437, 0.0592]], "relaxed_in": "r²SCAN+U (U = 1 eV on Ce)", "starting_structure": "a calculated one from the Alexandria database"}, "values": {"band_gap_eV": 1.97, "gap_type": "direct", "least_direct_gap_eV": 1.97, "band_gap_with_spin_orbit_eV": null, "sizes_of_the_largest_moments_within_atomic_spheres_μB": {"Pu": 3.64, "Ce": 0.94}}, "ground_state": {"method": "r²SCAN+U", "program": "dft", "energy_above_hull_meV_per_atom": 36, "band_gap_eV": 0.21, "band_gap_with_spin_orbit_eV": 0.22, "magnetic_order": "antiferromagnetic"}, "notes_on_the_results": {"notes": ["HSE06 with spin–orbit coupling isn't set up here for magnets. The change that the coupling makes in r²SCAN+U would leave a gap of 1.98 eV, but what it does to this partly filled shell there needn't hold in HSE06.", "The remaining notes are on the crystal's structure and ground state.", "The ground state's moments on plutonium are the spins alone, without the orbital moments that spin–orbit coupling brings. The real moments on plutonium, and their order, may be quite different, or they may vanish.", "In its magnetic order, a distortion shifts atoms by up to 0.01 Å, which is averaged out in the structure that is given."]}, "run_times": {"this_property": ["HSE06 single point with band energies, 3 runs (30 atoms, 18 k-points, spin-polarised): from 27 min (bands at 7 k-points) to 30 min (bands at 6 k-points) on 32 vCPUs (Intel Xeon), summing to 85 min.", "PBEsol+U single point, 2 runs (30 atoms, 4 k-points, spin-polarised): 83 s to 2.9 min each on 4 vCPUs (Intel Xeon).", "PBEsol+U search for the lowest filling of the orbitals (30 atoms, 4 k-points, spin-polarised, light settings): 7.1 min on 4 vCPUs (Intel Xeon).", "Together these used 46 vCPU-hours."]}}